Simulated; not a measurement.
{"formula": "In3CrF6", "space_group": "Fm-3m", "property": "magnetic ground state among collinear orders", "method": {"name": "r²SCAN+U (U = 1 eV on Cr)", "program": "dft", "known_error": "On oxides and halides with a U in our tests, it told rightly whether a magnet has a net moment or is an antiferromagnet in 158 of 184, missed measured ordered moments by 0.3 μB on average, and gave an order to 10 of 11 that really have none. Its competing phases and elements may have used any of our builds. Put on one zero, their energies agreed within 0.13 meV per atom in nine of ten, but about one magnetic run in fifty ended in another state."}, "notes": ["The moments are spins alone, and a site's is that within a sphere whose radius is about 0.4 of its atom's shortest bond.", "In our tests on five chlorides and bromides, the gap in r²SCAN with a U was up to 1.5 eV too narrow. We have tested no fluoride, whose gap may be several eV too narrow."], "caution": "Some of these results are doubtful; see the notes after them.", "values": {"magnetic_order": "antiferromagnetic", "kind_of_order_is_decided_in_this_method": true, "net_moment_μB_per_formula_unit": 0.0, "site_moments_μB": {"Cr": [2.43, -2.43]}, "list_of_orders": [{"order": "the ground state's order (spins opposed in half of the Cr–Cr pairs at 6.29 Å)", "energy_meV_per_magnetic_atom": -1.7}, {"order": "spins opposed in 2/3 of the Cr–Cr pairs at 6.29 Å", "energy_meV_per_magnetic_atom": -1.1}, {"order": "parallel spins", "energy_meV_per_magnetic_atom": 0}, {"order": "no moments", "energy_meV_per_magnetic_atom": 3858}]}, "structure": {"cell": {"a": 8.894}, "sites": [["In", "4a", 0, 0, 0], ["In", "8c", 0.25, 0.25, 0.25], ["Cr", "4b", 0.5, 0.5, 0.5], ["F", "24e", 0.2846, 0, 0]], "relaxed_in": "r²SCAN+U (U = 1 eV on Cr)", "starting_structure": "a calculated one from the Alexandria database"}, "ground_state": {"method": "r²SCAN+U", "program": "dft", "energy_above_hull_meV_per_atom": 94}, "notes_on_the_results": {"notes": ["By their coarse meshes of k-points, the list's energies can be several meV off.", "Another structure of this formula, one from Alexandria in space group R-3, lies 73 meV per atom below the crystal.", "Spins are opposed in half of the Cr–Cr pairs at 6.29 Å and in all at 8.89 Å. The spins form alternating (111) layers, 5.1 Å apart. With its spins parallel, the net moment is 3.00 μB per formula unit, which counts the spin outside the spheres too.", "This is the lowest state found from four collinear starts. The list's distances and energies, per Cr, are from rougher runs with fewer k-points, on the structure relaxed from parallel spins. With the full k-points, and relaxed only where that promised a gain, this state lies 1.6 meV per Cr below parallel spins. Relaxing this order promised next to no gain, so its structure is the one to which the parallel start relaxed. In the list, the state at +3858 is a metal."]}}